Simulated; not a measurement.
{"step": "H in the O vacancy + H on a nearby anion → the vacancy + H₂, in a cell of charge +2", "site": "a vacancy of O", "place": "1.4 Å into the amorphous InGaZn₄O₇ from interface 2, amorphous InGaZn₄O₇ over amorphous Al₂O₃", "stack": "amorphous Al₂O₃ on amorphous InGaZn₄O₇", "series": ["the reactions of one O vacancy (at O226, a vacancy of O) in a stack of amorphous Al₂O₃ on amorphous InGaZn₄O₇, by the reagent", "the step H in the O vacancy + H on a nearby anion → the vacancy + H₂, in a cell of charge +2, at the O vacancy of amorphous InGaZn₄O₇ in a stack of amorphous Al₂O₃ on amorphous InGaZn₄O₇, by its depth at interface 2, amorphous InGaZn₄O₇ over amorphous Al₂O₃"], "model": "The clean cell has 273 atoms and is 11.0 × 11.0 Å in the plane. It repeats 14 Å of amorphous InGaZn₄O₇ and 11 Å of amorphous Al₂O₃, with no vacuum. The periodic stack has 14 Å of amorphous InGaZn₄O₇ and 11 Å of amorphous Al₂O₃, with two abrupt interfaces and no hydrogen. Both glasses were melted and quenched together, with walls to keep their cations from mixing, on the learned potential NEP89, and then annealed on the learned potential PET-MAD, while a restraint kept the layers from polarising along the normal. This one was chosen from 10 that r²SCAN relaxed, by their energies, gaps, built-in fields and odd coordinations. r²SCAN aged it by keeping whichever of 490 local disturbances lowered it, and relaxed its atoms and its period at a fixed area. The disorder of so small a cell leaves a built-in field of about 0.6 V/nm in the amorphous Al₂O₃, in r²SCAN. It is one model of many possible local structures.", "method": "Plane-wave PAW DFT in our DFT code, with waves that fade out about a cutoff of 510 eV and end at 561, the one k-point (¼, ¼, ¼) and 0.01 eV of Gaussian smearing. A model of springs sketched routes for this step, with its possible partners and the sides from which they meet. A learned potential followed those, and proposed 4 routes. The meta-GGA r²SCAN took a single point at each one's top, and relaxed the ends of the lowest 2, with all atoms free in a fixed lattice. It ran a climbing-image nudged elastic band of five inner images on 1 of them. The screened hybrid HSE06 then relaxed that route's ends and band again. The values in the double range-separated hybrid HISS are single points on HSE06's structures. A charge's periodic images are removed by this study's own solution of Komsa and Pasquarello's model for layered dielectrics. A band edge is the bulk's in the same functional, lined up by the potential in its layer. Every functional's start, top and end were solved with a search for lower electronic states. This is one step at one site of one model, and another mechanism can be lower. The energies have no vibrations, tunnelling or temperature.", "known_errors": "Against 10 measured activation energies of H₂'s reaction with dangling bonds and of the H's loss, with zero-point terms, HSE06 was 0.35 eV off on average (16% of their size). That missed our marks, but beat predicting no change between like cases. The others' mean misses were: HISS 0.36 eV (17%), r²SCAN 0.39 eV (18%). At the Si and Ge of a channel, its barriers counted from H₂ in the gas were on average 0.33 eV too low (21%), and its energies to free an H atom 0.48 eV too high (18%). Some of the measured barriers count from H₂ dissolved in the oxide, which could move that first error by 0.1 eV (6%) either way. Those are all in Si, SiGe, SiC or SiO₂, and no other material's, passivant's or step's energy was checked. In 162 cases drawn at random, a wider search from another seed found a top over 0.1 eV lower in r²SCAN for 11, by up to 1.05 eV (65% of its barrier). In 124 cases, VASP's r²SCAN barrier on the same structures differed by 0.01 eV on average (0.9%).", "notes": ["The two paths differ in whether Ga11–O108 changes, so some of the functionals' spread may come from that."], "conventions": "The reaction energy is the end's less the start's. Each is this route's own local minimum, with the reactants or the products side by side, and their lowest form can lie well under it. Atoms keep their numbers in the clean stack, but for added ones and the site's own H, which follow those, and z runs across the layers. Each near atom is given in one periodic image, so a bond may cross the cell's edge. An IAO charge is an atom's charge in our DFT code's intrinsic atomic orbitals. This thin cell's gap is wider than the bulk's, so it can hold a carrier on atoms that it would leave in a thick layer.", "bonds_in_HSE06": {"broken": ["Zn26–H274", "Zn59–H274", "O135–H275"], "formed": ["Zn26–O68", "Zn50–O108", "H274–H275"]}, "barrier_eV": {"HSE06": 0.99, "HISS": 1.06, "r²SCAN": 0.89}, "reverse_barrier_eV": {"HSE06": 0.38, "HISS": 0.47, "r²SCAN": 0.35}, "agreement_of_the_functionals": {"spread_of_the_barrier": "0.17 eV, or 17% of HSE06's barrier", "all_give_the_reaction_energy_one_sign": true}, "paths": {"HSE06": {"distance_along_it_angstrom": [0.0, 0.52, 1.1, 1.59, 2.04, 2.49, 2.99], "uncorrected_energy_eV": [0.0, 0.04, 0.36, 1.01, 0.84, 0.76, 0.73], "lengths_angstrom": {"In17–H274": [2.83, 2.96, 3.25, 3.36, 3.32, 3.18, 3.01], "Zn26–O68": [2.7, 2.65, 2.38, 2.28, 2.2, 2.18, 2.19], "Zn26–H274": [1.8, 1.82, 2.15, 2.3, 2.33, 2.34, 2.4], "Zn50–O108": [2.97, 2.94, 2.87, 2.85, 2.81, 2.63, 2.29], "Zn59–H274": [1.73, 1.73, 1.77, 2.07, 2.21, 2.31, 2.39], "O135–H275": [0.97, 0.97, 1.0, 1.39, 1.82, 2.08, 2.26], "H274–H275": [2.23, 2.0, 1.47, 0.92, 0.78, 0.76, 0.76]}}, "r²SCAN": {"distance_along_it_angstrom": [0.0, 0.49, 1.08, 1.58, 2.04, 2.63, 3.12], "uncorrected_energy_eV": [0.0, 0.03, 0.34, 0.94, 0.78, 0.7, 0.68], "lengths_angstrom": {"Ga11–O108": [2.27, 2.58, 2.62, 2.62, 2.65, 2.92, 3.2], "In17–H274": [2.87, 2.96, 3.27, 3.38, 3.34, 3.17, 3.03], "Zn26–O68": [2.7, 2.64, 2.4, 2.29, 2.21, 2.19, 2.2], "Zn26–H274": [1.8, 1.83, 2.14, 2.31, 2.35, 2.37, 2.39], "Zn50–O108": [3.25, 3.06, 3.0, 2.99, 2.96, 2.66, 2.29], "Zn59–H274": [1.71, 1.7, 1.73, 2.03, 2.17, 2.29, 2.37], "O135–H275": [0.97, 0.97, 1.0, 1.4, 1.83, 2.14, 2.28], "H274–H275": [2.23, 2.03, 1.49, 0.92, 0.78, 0.76, 0.76]}}}, "hydrogen's_vibrations_in_r²SCAN": {"moving_atoms_with_all_others_held": ["H274", "H275"], "harmonic_modes_per_cm": {"start": [596, 740, 936, 1014, 1340, 3501], "top": ["377i", 518, 572, 1235, 1307, 1908], "end": [220, 391, 446, 553, 587, 4141]}, "zero_point_energy_to_add_eV": {"barrier": {"H": -0.16, "D": -0.113}, "reverse_barrier": {"H": -0.049, "D": -0.035}, "reaction_energy": {"H": -0.111, "D": -0.078}}}, "rates": {"about": "Estimates as (kT/h) exp(−barrier/kT), with any zero-point term above, and with no entropy or tunnelling. They are for atoms that already lie as at that end, so the supply of a reactant isn't in them. A barrier under 0.15 eV has none, nor has a path with no top between its ends, or an end that is held or that lies over a dip. The isotope ratio is from the harmonic partition functions of the modes above. An error of 0.1 eV is a factor of 18 at 125 °C, and of 6 at 400 °C.", "forward at 125 °C": {"log10_per_second": {"HSE06": 2.4, "HISS": 1.5, "r²SCAN": 3.7}, "spread_in_decades": 2.2, "rate_over_that_with_D_for_every_moving_H": 4.0}, "forward at 400 °C": {"log10_per_second": {"HSE06": 6.9, "HISS": 6.4, "r²SCAN": 7.7}, "spread_in_decades": 1.3, "rate_over_that_with_D_for_every_moving_H": 2.4}, "reverse at 125 °C": {"log10_per_second": {"HSE06": 8.7, "HISS": 7.6, "r²SCAN": 9.1}, "spread_in_decades": 1.5, "rate_over_that_with_D_for_every_moving_H": 2.5}, "reverse at 400 °C": {"log10_per_second": {"HSE06": 10.7, "HISS": 10.0, "r²SCAN": 10.9}, "spread_in_decades": 0.9, "rate_over_that_with_D_for_every_moving_H": 2.2}}, "electrons_in_HSE06": {"gap of amorphous InGaZn₄O₇, eV": 2.47, "start": {"iao_charges": {"H275": 0.38, "Zn59": 1.44, "Zn26": 1.49, "In20": 1.22, "In17": 1.15, "O135": -0.73}, "localised orbitals over the valence edge of amorphous InGaZn₄O₇": [{"eV": 3.69, "spin": "both", "filling": 0.0, "largest_shares": {"In20": 0.14, "O139": 0.04, "O113": 0.04, "H274": 0.03}}]}, "top": {"iao_charges": {"H274": -0.31, "H275": 0.2, "Zn59": 1.45, "Zn26": 1.51, "In20": 1.24, "In17": 1.17, "O135": -0.81}}, "end": {"iao_charges": {"H274": -0.04, "H275": 0.06, "Zn59": 1.45, "Zn26": 1.52, "In20": 1.25, "In17": 1.17, "O135": -0.88}}}, "ends_in_HSE06": {"start": [{"atom": "H274", "bonds_angstrom": {"Zn59": 1.731, "Zn26": 1.803}, "bond_angles_degrees": [118.6]}, {"atom": "H275", "bonds_angstrom": {"O135": 0.969}}, {"atom": "Zn59", "bonds_angstrom": {"H274": 1.731, "O97": 1.933, "O251": 1.959, "O95": 1.962}, "bond_angles_degrees": [90.8, 108.6, 110.9, 112.3, 114.0, 118.8]}, {"atom": "Zn26", "bonds_angstrom": {"H274": 1.803, "O141": 1.9, "O267": 1.947, "O84": 2.123}, "bond_angles_degrees": [75.4, 91.5, 103.1, 110.9, 125.8, 145.0]}, {"atom": "In20", "bonds_angstrom": {"O139": 2.072, "O109": 2.078, "O120": 2.223, "O240": 2.361, "O113": 2.434, "O135": 2.456}}, {"atom": "In17", "bonds_angstrom": {"O260": 2.045, "O139": 2.072, "O75": 2.104, "O84": 2.131, "O240": 2.163}}, {"atom": "O135", "bonds_angstrom": {"H275": 0.969, "Al152": 1.858, "Al154": 1.979, "In20": 2.456}, "bond_angles_degrees": [91.1, 91.4, 92.9, 97.0, 125.1, 142.3]}], "end": [{"atom": "H274", "bonds_angstrom": {"H275": 0.757}}, {"atom": "H275", "bonds_angstrom": {"H274": 0.757}}, {"atom": "Zn59", "bonds_angstrom": {"O97": 1.88, "O95": 1.881, "O251": 1.883}, "bond_angles_degrees": [100.7, 126.0, 133.1]}, {"atom": "Zn26", "bonds_angstrom": {"O141": 1.864, "O267": 1.922, "O84": 2.067, "O68": 2.185}, "bond_angles_degrees": [77.4, 78.8, 84.6, 107.7, 132.2, 149.5]}, {"atom": "In20", "bonds_angstrom": {"O109": 2.07, "O139": 2.089, "O135": 2.162, "O120": 2.321, "O240": 2.328}}, {"atom": "In17", "bonds_angstrom": {"O260": 2.05, "O139": 2.066, "O75": 2.096, "O84": 2.129, "O240": 2.15}}, {"atom": "O135", "bonds_angstrom": {"Al152": 1.763, "Al154": 1.876, "In20": 2.162}, "bond_angles_degrees": [98.6, 119.7, 141.7]}]}, "near_atoms_in_HSE06_angstrom": {"start": {"H275": [-0.04, -0.36, -0.73], "H274": [-0.09, 0.77, 1.19], "O135": [0.77, -0.52, -1.25], "In20": [2.04, -0.96, 0.8], "Al154": [0.34, 0.91, -2.55], "O113": [0.15, -2.4, 0.26], "O223": [-1.36, 0.4, -2.31], "Zn26": [-0.58, 2.3, 0.38], "Al152": [0.49, -2.33, -1.53], "O267": [0.18, 2.42, -1.41], "Zn59": [-1.14, 0.09, 2.39], "Zn58": [-2.06, -2.07, 0.15], "O95": [-2.6, -0.84, 1.48], "O240": [2.93, 1.16, 0.28], "Al177": [2.1, 2.33, -0.9], "O254": [2.05, 1.37, -2.42], "O139": [2.25, -0.05, 2.65], "Zn43": [-3.39, 0.58, 0.49], "O84": [1.35, 3.14, 0.67], "O141": [-2.42, 2.45, 0.81], "O221": [-0.84, -2.39, -2.66], "O97": [-0.61, -1.54, 3.28], "In17": [2.28, 1.97, 2.18], "O109": [3.54, -1.78, -0.39], "O120": [2.33, -2.67, 2.21], "O129": [2.02, -3.11, -2.04], "O251": [-1.73, 1.47, 3.65], "O100": [2.79, -0.96, -3.4], "O126": [-2.32, 3.38, -2.0], "Al191": [-0.52, 4.14, -2.12], "O68": [-0.53, 4.89, -0.37], "Zn36": [0.26, -0.73, 4.82], "O260": [1.42, 3.08, 3.66], "Ga1": [1.06, 4.95], "Zn50": [-4.23, -0.76, 2.69], "O99": [-3.49, -0.98, 4.5], "O75": [4.04, 2.83, 2.96], "O108": [4.65, -0.26, 4.72]}, "top, those over 0.1 Å from the start": {"H275": [0.0, 0.0, 0.0], "H274": [-0.3, 0.41, 0.77], "O135": [0.77, -1.02], "In20": [2.13, -0.85, 0.73], "Al154": [0.36, 0.79, -2.42], "O113": [-0.03, -2.63, 0.26], "Zn26": [-0.66, 2.62, 0.25], "Al152": [0.44, -2.28, -1.43], "Zn59": [-1.34, -0.01, 2.51], "O95": [-2.68, -0.92, 1.48], "O254": [2.07, 1.26, -2.34], "O139": [2.14, -0.02, 2.63], "Zn43": [-3.33, 0.5, 0.41]}, "end, those over 0.1 Å from the start": {"H275": [-0.27, 0.34, 0.5], "H274": [-0.21, 1.21], "O135": [0.9, -0.6, -1.19], "In20": [2.02, -0.88, 0.64], "Al154": [0.38, 0.73, -2.4], "O113": [0.0, -2.55, 0.26], "Zn26": [-0.68, 2.73, 0.24], "Zn59": [-1.74, -0.17, 2.86], "O95": [-2.78, -0.96, 1.5], "O139": [2.1, -0.04, 2.56], "Zn50": [-4.52, -0.72, 2.75], "O99": [-3.39, -0.94, 4.46], "O108": [4.87, -0.37, 4.33]}}, "run_times": ["r²SCAN relaxation in our DFT code (273 atoms): 41 s on 16 vCPUs (AMD EPYC).", "r²SCAN single point with a search for lower states in our DFT code, 4 runs (273 to 274 atoms): 140 to 420 s each on 16 vCPUs (AMD EPYC, Intel Xeon).", "sketches of the reaction's routes from a model of springs: 5 s on 2 vCPUs (AMD EPYC).", "searches for saddles and their ends with a learned potential, and not DFT (274 atoms): 27 s on one shared H100.", "r²SCAN single point in our DFT code, 4 runs (274 atoms): 45 to 112 s each on 16 vCPUs (AMD EPYC, Intel Xeon).", "r²SCAN relaxation of a reaction's end in our DFT code, 4 runs (274 atoms): 93 to 174 s each on 16 vCPUs (AMD EPYC, Intel Xeon).", "r²SCAN elastic band in our DFT code (274 atoms): 1,098 s on 16 vCPUs (Intel Xeon).", "HSE06 relaxation in our DFT code (273 atoms): 400 s on 16 vCPUs (AMD EPYC).", "HSE06 single point with a search for lower states in our DFT code (273 atoms): 607 s on 32 vCPUs (AMD EPYC).", "HSE06 relaxation of a reaction's end in our DFT code, 2 runs (274 atoms): 16 to 30 s each on one H200.", "HSE06 elastic band in our DFT code (274 atoms): 93 s on one H200.", "HSE06 single point with a search for lower states in our DFT code, 3 runs (274 atoms): 36 to 43 s each on one H200.", "HISS single point with a search for lower states in our DFT code, 3 runs (274 atoms): 52 to 60 s each on one H200.", "HISS single point with a search for lower states in our DFT code (273 atoms): 625 s on 32 vCPUs (AMD EPYC).", "r²SCAN displacements of hydrogen in our DFT code, 3 runs (274 atoms): 412 to 573 s each on 16 vCPUs (Intel Xeon)."]}